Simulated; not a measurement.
{"formula": "Cr2As", "space_group": "P4/nmm", "property": "phonon-limited electrical resistivity", "method": {"name": "An attempt at harmonic phonons and their coupling to each spin's electrons by linear response in PBEsol, without spin–orbit coupling, and then at the Boltzmann equation with the spins held as they came out, whose result our own script scales to the converged plasma energies", "program": "dft"}, "notes": ["Magnons and disorder of the spins are left out. They add to the resistivity and mix the two spins' currents, the more so the nearer the ordering temperature is, which isn't calculated here.", "These numbers are for spins that are held in order, which can itself make directions differ. If the real crystal orders only below 300 K, or not at all, then at 300 K its current isn't polarised, and any disordered moments may scatter more than the phonons do.", "It's in PBEsol since we don't run r²SCAN's linear response on magnets.", "The remaining notes are on the crystal's structure and ground state.", "r²SCAN puts the magnetic metals Cr, Fe and Co too low in energy beside many of their compounds, so one that has been made can seem unstable, most of all where that element is among its competing phases.", "A non-collinear magnetic order, of which none was calculated, may be lower.", "r²SCAN can give a metal moments that are too large, or that the real one lacks, and can choose the wrong order.", "r²SCAN's large moments on Cr made several metals' volumes over 5% too large in our tests."], "caution": "Some of these results are doubtful; see the notes after them.", "values": {"resistivity_300K_microohm_cm": null}, "structure": {"origin_choice": 2, "cell": {"a": 3.795, "c": 6.491}, "sites": [["Cr", "2a", 0.75, 0.25, 0], ["Cr", "2c", 0.25, 0.25, 0.3376], ["As", "2c", 0.25, 0.25, 0.7251]], "relaxed_in": "r²SCAN", "starting_structure": "a measured one from the Crystallography Open Database"}, "measured": ["The measured Néel temperature is 393 K (quoted by Yamaguchi et al., Journal of the Physical Society of Japan, 1972)."], "ground_state": {"method": "r²SCAN", "program": "dft", "energy_above_hull_meV_per_atom": 74, "magnetic_order": "antiferromagnetic"}, "notes_on_the_results": {"notes": ["No value is given. PBEsol loses or turns 68% of its moments, so the response would be of another state than the ground state's. Either state may be the real one.", "The run's numbers follow all the same. They may be far off.", "The DFT code relaxed the crystal again in PBEsol, starting from the ground state's magnetic order, where its volume is 18.3% smaller and its cell's proportions change by 4%. The moments within its atoms' spheres are 68% below the ground state's. Linear response gave its harmonic phonons and their coupling to each spin's electrons, on a mesh that stands for a supercell 12 Å wide.", "With the spins held as they came out, the Boltzmann equation gives a perfect crystal 97.0 μΩ cm from phonons at 300 K, as the inverse of its mean conductivity. It is 67.7 along a, 76.1 along b and 333 along c. The mean free path, weighted by the current, is 2.95 nm. That is so short that a real crystal's resistivity would begin to saturate.", "Carriers, in PBEsol: those of each spin have a plasma energy of 1.55 eV and 0.23 states per eV per atom, with λ = 0.42 and λ_tr = 0.43. λ_tr counts each collision by how much it turns the current.", "The two spins conduct alike along every direction, so the current isn't polarised.", "By Drude's formula, the resistivity is scaled from the plasma energies on the Fermi surface's mesh to the converged ones. On half as many points along each axis of that mesh, it differs by up to 6%. For any spin that carries much of the current, the full mesh's density of states is within 3% of the converged one. The phonons' own mesh wasn't refined. At q = (0, 0, 0.5), q = (0, 0.5, 0), q = (0, 0.5, 0.5), q = (0.5, 0, 0), q = (0.5, 0, 0.5) and q = (0.5, 0.5, 0) in the reciprocal axes of the cell that is given, where a distortion would double the primitive cell, the phonons are merely interpolated, so an instability there could be missed.", "The remaining notes are on the crystal's structure and ground state.", "Its volume ends 14% larger than in the measured structure from which it began, which is beyond the usual error.", "In its magnetic order, a distortion strains the crystal by up to 1.8% and shifts atoms by up to 0.03 Å, which is averaged out in the structure that is given."], "on_the_method": {"known_error": "It leaves out magnons and disorder of the spins, and in our tests it gave 0.24 to 0.79 times the measured resistivities of seven magnets that are ordered at 300 K, and Fe's current a polarisation of 21%, against 77% measured in a film (arXiv:2412.20531). Those runs had passed the checks that this one failed."}}, "run_times": {"this_property": ["PBEsol single point, 2 runs (6 atoms, spin-polarised): 9 s (90 k-points) and 72 s (1,176 k-points) on 4 vCPUs (Intel Xeon).", "PBEsol relaxation, 2 runs (6 atoms, spin-polarised): 25 s (486 k-points, 2 steps) and 68 s (392 k-points, 10 steps) on 4 vCPUs (Intel Xeon).", "PBEsol DFPT electron–phonon coupling with its ground state and Boltzmann resistivity (6 atoms, 486 k-points, 18-point q-mesh, 9,216-point fine k- and q-mesh, spin-polarised): 44 min on 60 vCPUs (Intel Xeon).", "Together these used 44 vCPU-hours."]}}